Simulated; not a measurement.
{"material": "amorphous In₆Se₆₇S₂₇", "family": "selector and phase-change alloys", "design": {"base": "Se", "second": "S", "second_percent": 27, "third": "In", "third_percent": 6, "fourth": null, "fourth_percent": 0}, "nominal_atomic_percent": {"In": 6.0, "S": 27.0, "Se": 67.0}, "method": "One cell of this glass, which learned potentials quenched from the melt and DFT then relaxed. One cell's values scatter about the glass's. The melts were cooled under a load, which was chosen to bring six trial glasses near their measured densities. So fast a quench leaves more disorder than a real glass has, and the composition may really crystallise or unmix. VASP then calculated the cells in r²SCAN+rVV10 at one k-point, without spin. A cell counts as relaxed if no force is over 0.15 eV/Å. A learned potential proposes how the ions follow a strain or a field, and directions in which it slides are pinned. That can leave one cell's modulus a fifth too high. The moduli are Voigt's averages, an upper bound. Neighbours are counted within 0.4 Å of the sum of their covalent radii but not across four-membered rings, and their means are over the atoms. The mean bond length averages each kind of bond's median. The formation energy is from the elements' crystals and molecules, whose runs had their own cutoff and k-meshes, with no correction. The electrons' responses are plain r²SCAN's. The spectrum is of independent electrons on a finer mesh, with the empty bands raised by HSE06's shift. Tauc's line is fitted where α is 100,000 to 400,000 per cm. The index is at 1550 nm, from that spectrum alone. The index leaves out the defects' absorption, below the Tauc gap or under 0.25 eV in r²SCAN. A nearly gapless cell's index can be a fifth from the others'.", "check_against_measurements": {"summary": "Against measurements on chalcogenide films and glasses, this method's mean error, and its root-mean-square error in a change, were: density 3% low and 4% (32 cases, and 1 with no value); Young's modulus 14% low and 20% (32 cases); index 7% high and 11% (18 cases); dielectric constant κ 4% high and 24% (8 cases, and 2 with no value); Tauc gap 22% low and 29% (27 cases). Over amorphous materials of all sorts, they were 1% high and 2% for 50 bond lengths, and 1% high and 13% for 53 coordination numbers. Between like materials the Tauc gap did no better than predicting no change. There were too few cases to judge dielectric constant κ. No formation energy or thermal conductivity was compared.", "properties": {"density": {"bar": "met", "least_change_taken_as_resolved": "10%"}, "Young's modulus": {"bar": "missed, with an error in a change of 20%, against a bar of 13% and 44% for predicting no change", "least_change_taken_as_resolved": "22%"}, "refractive index": {"bar": "missed, with an error in a change of 11%, against a bar of 3.5% and 22% for predicting no change", "least_change_taken_as_resolved": "13%"}, "mean bond length": {"bar": "missed, with an error in a change of 2.7% among films, against a bar of 2% and 22% for predicting no change", "least_change_taken_as_resolved": "4%"}, "mean coordination number": {"bar": "missed, with an error in a change of 13% (15% among films), against a bar of 10% and 69% for predicting no change", "least_change_taken_as_resolved": "17%"}}, "failed": {"Tauc gap, between like materials": "an error in a change of 29%, against a bar of 9% and 24% for predicting no change"}}, "atoms_in_the_cell": {"In": 6, "S": 27, "Se": 67}, "density_g_per_cm3": 3.794, "youngs_modulus_gpa": 12.5, "mean_coordination": 2.2, "mean_bond_length_angstrom": 2.348, "formation_energy_ev_per_atom": 0.011, "refractive_index": 2.46, "tauc_gap_ev": 1.617, "bulk_modulus_gpa": 10.305, "shear_modulus_gpa": 4.816, "hse06_gap_between_levels_at_gamma_ev": 0.297, "failures": ["It gave no response to a field. Its gap in r²SCAN is under 0.25 eV, which is too narrow for a finite field."], "structure_from_the_learned_potential": {"cubic_cell_side_angstrom": 14.256, "positions_angstrom": {"In": [[1.353, 11.818, 11.679], [2.722, 14.043, 8.425], [3.177, 7.288, 11.702], [5.002, 11.364, 10.696], [2.176, 9.856, 8.563], [4.829, 0.229, 11.908]], "S": [[10.403, 5.475, 1.926], [9.614, 0.608, 1.198], [4.919, 2.942, 8.532], [7.442, 11.129, 10.547], [5.468, 7.272, 5.551], [3.412, 12.711, 2.437], [7.028, 6.472, 6.578], [7.793, 8.541, 3.476], [1.259, 12.176, 9.151], [13.309, 1.375, 5.645], [1.789, 12.697, 1.292], [13.236, 3.944, 2.666], [8.892, 1.112, 10.198], [3.615, 3.821, 1.331], [10.348, 11.878, 12.514], [11.412, 4.42, 3.416], [3.665, 12.284, 12.58], [6.472, 11.435, 1.771], [13.742, 10.078, 3.493], [11.191, 8.528, 12.898], [3.226, 5.183, 10.432], [12.236, 2.866, 6.36], [1.772, 1.992, 9.004], [8.008, 1.605, 11.949], [6.605, 13.696, 4.463], [1.467, 12.477, 5.452], [13.596, 0.092, 7.355]], "Se": [[11.361, 1.71, 0.557], [5.092, 13.704, 9.424], [2.843, 5.817, 8.379], [7.363, 1.4, 3.733], [1.93, 2.436, 1.584], [0.662, 5.135, 7.893], [13.068, 10.601, 5.456], [7.17, 14.067, 12.961], [10.782, 11.837, 2.842], [8.136, 9.431, 13.746], [0.299, 2.799, 13.235], [6.388, 6.291, 8.725], [11.552, 12.469, 4.887], [1.313, 10.623, 0.372], [6.188, 9.26, 4.896], [9.855, 8.896, 6.069], [0.74, 8.555, 6.837], [4.075, 10.589, 6.821], [9.081, 5.006, 11.058], [1.351, 0.881, 12.612], [4.196, 2.665, 12.339], [12.549, 12.621, 1.37], [2.328, 1.437, 3.706], [5.336, 13.25, 1.292], [8.546, 12.219, 7.232], [11.009, 0.522, 10.645], [10.531, 3.905, 12.5], [10.158, 2.013, 6.732], [3.082, 13.89, 5.865], [13.842, 7.223, 1.634], [7.343, 10.565, 8.397], [12.951, 0.544, 1.932], [7.531, 8.29, 11.834], [4.095, 4.119, 5.199], [2.95, 7.246, 1.118], [9.855, 8.985, 9.642], [13.988, 4.151, 11.306], [12.267, 8.642, 2.593], [1.929, 3.234, 5.16], [5.917, 9.812, 0.38], [7.067, 5.064, 2.995], [2.563, 10.546, 5.084], [11.527, 7.84, 10.838], [11.952, 10.586, 13.261], [6.744, 7.227, 2.088], [6.865, 13.779, 6.654], [0.847, 8.027, 12.578], [3.043, 9.463, 1.691], [6.717, 4.003, 9.178], [12.487, 5.23, 12.701], [10.899, 12.461, 10.45], [13.883, 1.388, 9.061], [9.617, 1.101, 3.395], [5.198, 2.446, 6.403], [7.421, 5.988, 12.425], [5.165, 2.717, 0.247], [0.382, 9.541, 10.861], [10.152, 5.491, 7.314], [13.753, 7.154, 8.253], [4.232, 8.981, 9.97], [4.639, 6.825, 13.776], [8.641, 4.266, 1.448], [10.964, 6.928, 5.617], [11.069, 9.894, 7.824], [13.908, 13.45, 12.698], [0.292, 5.657, 3.237], [8.942, 3.887, 6.077]]}}, "structure_relaxed_by_dft": {"cubic_cell_side_angstrom": 14.416, "positions_angstrom": {"In": [[1.473, 11.938, 11.856], [2.744, 14.241, 8.505], [3.238, 7.493, 11.827], [5.091, 11.516, 10.714], [2.135, 10.034, 8.72], [5.001, 0.219, 11.962]], "S": [[10.539, 5.444, 2.096], [9.717, 0.456, 1.149], [4.969, 3.069, 8.879], [7.529, 11.221, 10.48], [5.454, 7.21, 5.556], [3.382, 12.954, 2.347], [7.009, 6.401, 6.57], [7.817, 8.559, 3.536], [1.302, 12.373, 9.308], [13.592, 1.403, 5.76], [1.902, 12.952, 1.012], [13.364, 3.892, 2.647], [9.065, 1.237, 10.358], [3.539, 3.83, 1.206], [10.538, 12.126, 12.75], [11.597, 4.387, 3.532], [3.836, 12.422, 12.68], [6.428, 11.529, 1.857], [13.661, 9.981, 3.559], [11.212, 8.772, 13.075], [3.296, 5.365, 10.537], [12.389, 2.841, 6.393], [1.757, 2.012, 9.229], [8.237, 1.637, 12.172], [6.683, 14.178, 4.682], [1.484, 12.812, 5.372], [13.825, 0.099, 7.462]], "Se": [[11.498, 1.49, 0.386], [5.163, 13.864, 9.435], [2.837, 5.895, 8.474], [7.555, 1.555, 3.746], [1.861, 2.44, 1.564], [0.574, 5.287, 8.185], [13.158, 10.807, 5.447], [7.34, 14.2, 13.023], [11.083, 11.974, 2.641], [8.156, 9.787, 13.775], [0.182, 2.775, 13.314], [6.431, 6.416, 8.753], [11.395, 12.494, 4.816], [1.322, 10.807, 0.226], [6.152, 9.216, 4.901], [10.057, 8.71, 6.242], [0.7, 8.66, 7.017], [3.949, 10.645, 6.744], [9.195, 5.063, 11.44], [1.366, 0.914, 12.658], [4.256, 2.631, 12.437], [13.107, 12.792, 1.659], [2.301, 1.49, 3.669], [5.377, 13.406, 1.363], [8.65, 12.242, 7.132], [11.16, 0.544, 10.697], [10.866, 4.234, 12.844], [10.34, 1.849, 6.607], [3.176, 14.043, 5.937], [13.723, 7.246, 1.648], [7.28, 10.729, 8.317], [13.066, 0.667, 1.986], [7.596, 8.427, 11.975], [4.389, 3.886, 5.369], [2.839, 7.438, 1.043], [9.96, 9.217, 9.773], [14.294, 4.174, 11.344], [12.172, 8.356, 2.966], [2.129, 3.308, 5.158], [5.961, 9.955, 0.392], [7.107, 5.121, 2.96], [2.32, 10.701, 5.15], [11.522, 7.973, 11.055], [12.122, 10.773, 13.453], [6.802, 7.294, 2.063], [7.46, 14.234, 6.778], [0.894, 8.223, 12.731], [2.948, 9.669, 1.653], [6.792, 4.189, 9.359], [12.892, 5.491, 12.642], [10.97, 12.633, 10.626], [14.035, 1.366, 9.2], [9.779, 0.978, 3.33], [5.241, 2.267, 6.841], [7.642, 6.184, 12.798], [5.139, 2.703, 0.226], [0.36, 9.698, 10.983], [10.04, 5.3, 7.611], [13.889, 7.345, 8.518], [4.27, 9.125, 10.0], [4.589, 6.914, 13.969], [8.77, 4.262, 1.538], [11.113, 6.669, 5.992], [11.261, 9.868, 7.915], [14.119, 13.644, 12.733], [0.29, 5.634, 3.044], [9.025, 3.732, 6.152]]}}, "run_times": ["melt and quench on a learned NEP in LAMMPS, and an anneal on PET-MAD-S 1.6, 6 runs (100 atoms): 654 to 1,037 s each on 4 vCPUs (AMD EPYC, Intel Xeon).", "r²SCAN+rVV10 relaxation in VASP, 6 runs (100 atoms): 841 to 3,013 s each on 16 vCPUs (AMD EPYC, Intel Xeon).", "a step, with no result, 4 runs: 70 to 173 s each on 16 vCPUs (AMD EPYC, Intel Xeon).", "r²SCAN+rVV10 elastic constants in VASP, 6 runs (100 atoms): 1,041 to 1,864 s each on 16 vCPUs (AMD EPYC, Intel Xeon).", "HSE06 levels in VASP, 4 runs (100 atoms): 188 to 674 s each on 16 vCPUs (AMD EPYC, Intel Xeon).", "r²SCAN optical spectrum in VASP, 4 runs (100 atoms): 900 to 1,173 s each on 16 vCPUs (AMD EPYC)."]}